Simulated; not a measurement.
{"formula": "CrMoO3", "space_group": "R-3", "property": "dielectric response", "method": {"name": "r²SCAN+U (U = 1 eV on Cr and 2.7 eV on Mo) finite displacements for the vibrations and the Born charges, by forces and Berry phases, and HSE06 perturbation theory for the electronic permittivity, at 0 K, in its magnetic order", "program": "our DFT code", "known_error": "In our tests of this method on magnetic insulators in which HSE06 gave a value, most of them with a U, the electronic permittivity was typically 5% from the measured one (12 crystals, whose mean errors reached 10%), and the static one typically 7% (15, many measured at room temperature, whose mean errors reached 21%), but no tested crystal had a moment on a 4d or 5d metal."}, "notes": ["Perturbation theory here doesn't take r²SCAN with spin, so the electronic permittivity is HSE06's, on the same structure.", "The indices and the reflectance, at normal incidence, hold well below the gap and above the vibrations, and the polarisability is by Clausius and Mossotti's relation. A single permittivity is a mean over directions, and the single index and the reflectance follow from the mean electronic permittivity. The principal indices are listed lowest first, and the birefringence is their spread.", "Tensors have x along a and y in the plane of a and b, and a Born tensor is that of the atom at its site's listed position, with a row for each direction of the field.", "The listed frequencies are harmonic, at Γ and transverse, with each degenerate set given once. Stability away from Γ wasn't calculated.", "The remaining notes are on the crystal's structure and ground state.", "In r²SCAN+U, our DFT code puts Mo₂O₃, of which our lists have no measured sample, 0.2 eV per Mo below a mixture of Mo and MoO₂, with the metal at its fitted energy. VASP, whose U acts on other orbitals, puts it 0.1 eV above. So the energy of a reaction in which trivalent Mo changes its valence is unsure by a few tenths of an eV per Mo, which can bear on the energy above the hull.", "The gap in r²SCAN+U may be too narrow, but a U on Mo or W can also open a gap in a crystal that is really a metal.", "r²SCAN+U can choose the wrong magnetic order, or give one to a crystal that really has none."], "caution": "The crystal's structure or ground state is in some doubt; see the notes after the results.", "values": {"static_permittivity": 11.5, "electronic_permittivity": 6.75, "ionic_permittivity": 4.73, "refractive_index": 2.6, "principal_refractive_indices": [2.512, 2.639, 2.639], "birefringence": 0.127, "reflectance_below_the_gap": 0.197, "electronic_polarisability_Å3_per_formula_unit": 8.47, "static_permittivity_tensor": [[11.2, 0, 0], [0, 11.2, 0], [0, 0, 12.0]], "electronic_permittivity_tensor": [[6.96, 0, 0], [0, 6.96, 0], [0, 0, 6.31]], "born_charges_e": [{"site": "Cr", "mean": 3.36, "tensor": [[3.29, -0.24, 0], [0.24, 3.29, 0], [0, 0, 3.49]]}, {"site": "Mo", "mean": 3.19, "tensor": [[3.1, 0.24, 0], [-0.24, 3.1, 0], [0, 0, 3.37]]}, {"site": "O", "mean": -2.18, "tensor": [[-1.96, 0.28, -0.77], [0.27, -2.29, -0.53], [-0.84, -0.59, -2.29]]}], "infrared_active_frequencies_cm-1": [257, 361, 397, 406, 498, 516, 590, 604], "permittivity_that_each_adds": [0.02, 0.1, 0.27, 0.04, 2.22, 1.46, 0.06, 0.57], "other_optical_frequencies_cm-1": [206, 206, 270, 332, 366, 420, 494, 500, 576, 670], "highest_polar_longitudinal_frequency_cm-1": 696}, "structure": {"cell": {"a": 5.094, "c": 14.424}, "sites": [["Cr", "6c", 0, 0, 0.1552], ["Mo", "6c", 0, 0, 0.3468], ["O", "18f", 0.0118, 0.3138, 0.7553]], "relaxed_in": "r²SCAN+U (U = 1 eV on Cr and 2.7 eV on Mo)", "starting_structure": "a calculated one from the Open Quantum Materials Database"}, "ground_state": {"method": "r²SCAN+U", "program": "our DFT code", "energy_above_hull_meV_per_atom": 2, "magnetic_order": "antiferromagnetic"}, "notes_on_the_results": {"notes": ["Of the 4.73 that the ions add to the mean permittivity, 2.22 comes from the vibration at 498 cm⁻¹ (kinetic energy 81% O and 12% Cr), 1.46 from that at 516 cm⁻¹ (85% O and 11% Cr) and 0.57 from that at 604 cm⁻¹ (93% O). The lowest vibration that adds 0.1 or more is at 397 cm⁻¹ (65% O and 33% Cr), and adds 0.27. The polar vibrations' mean frequency, weighted by what each adds and taken over inverse squares, is 500 cm⁻¹.", "The lowest optical vibration's kinetic energy is 92% Mo, and the highest one's 100% O.", "The structure's symmetry forbids piezoelectricity.", "For comparison, the crystal was relaxed again and calculated wholly in PBEsol, with a U of 2.8 eV on Cr and 4.38 eV on Mo. Its volume there is 0.7% smaller. Its gap on the k-mesh is then 2.71 eV. That gives a mean electronic permittivity of 6.68 and a static one of 11.1, with the lowest vibration at 205 cm⁻¹. That relaxation, and any run in PBEsol with phonons or Berry phases, count in this record's times, but not in its values.", "The remaining notes are on the crystal's structure and ground state.", "A U works against bonds between atoms of Mo or W, and favours moments in their place. In this crystal, atoms of Mo or W have moments, and their polyhedra share edges or faces. Not all such neighbours really bond. But if these do, their moments, their couplings and the gap may be false, and a form with shorter bonds may be more stable. An oxide may also seem much more stable than it is: of 36 with such moments, the U lowered the energy above the hull in 28, and by over 100 meV per atom in 11."]}, "run_times": {"this_property": ["Our DFT code, r²SCAN+U finite-difference Γ-point phonons with their ground state (10 atoms, 162 k-points, spin-polarised): 2.1 min on 16 vCPUs (AMD EPYC).", "Our DFT code, r²SCAN+U single point with Berry-phase polarisation (10 atoms, 6×6×6 k-mesh, spin-polarised): 15 s on 4 vCPUs (AMD EPYC).", "Our DFT code, r²SCAN+U single point with Berry-phase polarisation, 10 runs (10 atoms, 6×6×6 k-mesh, spin-polarised): 13 to 16 s each on 16 vCPUs (AMD EPYC), summing to 2.4 min.", "Our DFT code, HSE06 single point (10 atoms, 50 k-points, spin-polarised): 20 s on 16 vCPUs (AMD EPYC).", "Our DFT code, HSE06 DFPT permittivity and Born charges with their ground state (10 atoms, 50 k-points, further k-points of its own for the field's response, spin-polarised): 2.1 min on 16 vCPUs (AMD EPYC).", "Our DFT code, PBEsol+U single point, 2 runs (10 atoms, spin-polarised): 8 s (98 k-points) and 22 s (432 k-points) on 4 vCPUs (AMD EPYC).", "Our DFT code, PBEsol+U relaxation (10 atoms, 98 k-points, spin-polarised, 6 steps): 16 s on 4 vCPUs (AMD EPYC).", "Our DFT code, PBEsol+U single point with band energies (10 atoms, 432 k-points, bands at 92 k-points, spin-polarised): 13 s on 16 vCPUs (AMD EPYC).", "Our DFT code, PBEsol+U single point with band energies, 2 runs (10 atoms, 432 k-points, spin-polarised): 24 s (bands at 23 k-points) and 24 s (bands at 30 k-points) on 4 vCPUs (AMD EPYC).", "Our DFT code, PBEsol+U DFPT Γ-point phonons, permittivity and Born charges with their ground state (10 atoms, 162 k-points, further k-points of its own for the field's response, spin-polarised): 42 s on 16 vCPUs (AMD EPYC).", "Together these used 2.2 vCPU-hours."]}}